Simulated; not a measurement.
{"formula": "SrCu2P4", "space_group": "I4/mmm", "property": "optical response and colour of a metal", "method": {"name": "r²SCAN", "program": "dft", "known_error": "In our tests on 21 metals, its reflectance near 633 nm missed the measured one by 4 percentage points in the median, but by 19 to 28 in copper, TiN and AuAl₂, and in an earlier test by 38 in VN."}, "notes": ["The spectrum is that of independent particles, without local fields or spin–orbit coupling. The free electrons' damping isn't calculated, but taken as 0.1 eV. The transitions between bands are smeared by 0.1 eV, and their lifetimes, which would smooth peaks and dips, are left out.", "A reflectance is a flat surface's at normal incidence, and the colour is that of its mirror reflection in daylight. They and ε are means over polarisations. The film is free-standing and has that mean ε, and the sunlight is AM1.5G. The sphere is far smaller than the wavelength, and a value for a range is a mean over photon energy. The dip is the lowest clear local minimum from 390 to 750 nm, and its place is only rough.", "r²SCAN puts the filled d bands of Cu too high, so any transitions from them begin too low, in a true metal by some tenths of an eV.", "The lowest plasmon is taken as the first energy at which ε₁ rises through zero with an ε₂ under 2, or under 5 if that zero is sharp. The strongest peak of energy loss can lie far higher. Over 8 eV ε₁ often grazes zero, so the plasmon can be many eV wide, and another zero could have counted. Its energy hasn't been tested against measurement."], "values": {"unscreened_plasma_energy_of_free_electrons_eV": 2.68, "least_unscreened_plasma_energy_over_polarisations_eV": 2.16, "polarisation_of_plasmon_and_onset": "across c", "lowest_plasmon_eV": 15.39, "interband_onset_eV": null, "reflectance_percent": {"450 nm": 34, "550 nm": 28, "633 nm": 29, "650 nm": 30}, "permittivity_at_633_nm": {"ε1": 5.7, "ε2": 6.9}, "dip_in_reflectance": {"wavelength_nm": 550, "reflectance_percent": 28}, "interband_ε2": {"0.5 eV": 23, "0.75 eV": 17, "1 eV": 14, "1.25 eV": 12, "1.5 eV": 10, "2 eV": 6.7, "3 eV": 9.3, "5 eV": 8.5}, "colour_CIELAB": {"L*": 61, "a*": 2, "b*": -7, "C*": 7}, "sunlight_absorbed_by_an_opaque_piece_percent": 61, "daylight_through_a_10_nm_film_percent": 51, "width_of_hyperbolic_range_eV": 0.0, "absorption_of_a_small_sphere_in_water_um2_per_um3": {"400 to 700 nm": 11, "700 to 1350 nm": 8.8}, "mean_interband_ε2_from_800_to_2500_nm": 15}, "structure": {"cell": {"a": 6.69, "c": 5.763}, "sites": [["Sr", "2a", 0, 0, 0], ["Cu", "4d", 0, 0.5, 0.25], ["P", "8j", 0.2647, 0.5, 0]], "relaxed_in": "r²SCAN", "starting_structure": "a calculated one from the Alexandria database"}, "ground_state": {"method": "r²SCAN", "program": "dft", "energy_above_hull_meV_per_atom": 85, "magnetic_order": "none"}, "notes_on_the_results": {"notes": ["The free electrons' plasma energy is 2.68 eV (2.9 across c and 2.2 along c). The plasmon is given for light polarised across c, where the crystal conducts best. That polarisation's ε₁ first rises through zero at 0.96 eV, but with an ε₂ of 17 that is too damped to count as a plasmon. The lowest zero that is sharp, or has little loss, is the plasmon at 15.39 eV.", "Up to 8 eV, the mean ε₂ of the transitions between bands has local peaks of 18 at 4.2 eV and 7.8 at 7.0 eV. For light polarised across c, the ε₂ of the transitions between bands is already over 1 at 0.3 eV, the lowest energy that is looked at, so no onset is given. A clear window, in which it stays under 1 just above the plasmon, is looked for only where the plasmon lies under 5 eV.", "At 633 nm, depending on the polarisation, it reflects 26% across c and 36% along c, a contrast of 9 points by the unrounded values.", "Between 0.5 and 5 eV, a small sphere of it in water absorbs with its most prominent peak at 1.81 eV, where its cross-section for each volume is 13 μm² per μm³ and ε is 2.1 + 7.1i for the polarisation that absorbs most. By 5 eV that cross-section has risen further, to 57. The sphere's plasmon needs ε₁ near −3.5 and a small ε₂.", "From 6.99 eV to 7.81 eV, ε₁ is negative for one polarisation and positive for another, and that is the widest of several such stretches. But to count as hyperbolic it has to be larger in size than ε₂ in both, and no such range is 0.05 eV wide. Within that stretch it comes nearest at 7.32 eV, where ε is −2.1 + 7.0i across c and 0.61 + 5.3i along c.", "The remaining notes are on the crystal's structure and ground state.", "The crystal lies 85 meV per atom above another structure of this formula, one built by analogy with a form of BaCu₂P₄, in space group Fddd."]}, "run_times": {"this_property": ["r²SCAN single point with independent-particle optics (7 atoms, 8×8×8 k-mesh, 79 bands, k·p interpolation between the k-points): 47 s on 4 vCPUs (Intel Xeon)."]}}